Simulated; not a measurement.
{"formula": "TiAu3Zn2", "space_group": "P4/mmm", "property": "Bader charges", "method": {"name": "r²SCAN, with Bader's analysis of the density", "program": "our DFT code", "known_error": "In our tests on over 100 crystals, our DFT code's and VASP's mean charges of an element differed by 0.01 e in the median, and by about 0.3 e at most, in perchlorates, where our DFT code's match a calculation with all the electrons."}, "notes": ["Sites are numbered by element in the order of the structure's list, and are given only where an element's atoms differ by 0.05 e or more.", "A Bader charge is not an oxidation state: in a salt it's usually smaller, and in an alloy it also counts how the atoms share the space.", "Our own script averages the atoms' charges, and gives any maximum of the density on a bond between two like atoms of a non-metal or metalloid to those atoms.", "Electrons between the atoms, as in an electride, count as an atom's unless the density has a maximum there.", "The values leave out spin–orbit coupling.", "The remaining notes are on the crystal's structure and ground state.", "r²SCAN can give a metal moments that are too large, or that the real one lacks, and can choose the wrong order."], "caution": "The crystal's structure or ground state is in some doubt; see the notes after the results.", "structure": {"cell": {"a": 3.068, "c": 10.262}, "sites": [["Ti", "1a", 0, 0, 0], ["Au", "1d", 0.5, 0.5, 0.5], ["Au", "2h", 0.5, 0.5, 0.1759], ["Zn", "2g", 0, 0, 0.3377]], "relaxed_in": "r²SCAN", "starting_structure": "a calculated one from the Alexandria database"}, "values": {"mean_charges_e": {"Ti": 1.44, "Au": -0.87, "Zn": 0.58}, "charges_of_unlike_sites_e": {"Au1": -0.62, "Au2": -0.99}, "mean_basin_volumes_Å3": {"Ti": 10.6, "Au": 21.0, "Zn": 11.5}}, "ground_state": {"method": "r²SCAN", "program": "our DFT code", "energy_above_hull_meV_per_atom": 18, "magnetic_order": "antiferromagnetic", "kind_of_order_is_decided_in_this_method": false}, "notes_on_the_results": {"notes": ["The remaining notes are on the crystal's structure and ground state.", "The magnetic order is undecided, since the lowest states are too close to rank with confidence."]}, "run_times": {"this_property": ["Our DFT code, r²SCAN single point with Bader charges (12 atoms, 512 k-points, spin-polarised): 22 s on 16 vCPUs (AMD EPYC)."]}}